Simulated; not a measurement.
{"film": "Pt", "face": "Pt(111)", "precursor": "Pt(CH3)2(CO)2", "co_reactants": ["HCHO"], "about": "A calculated cycle of thermal atomic layer deposition (ALD), in growth on one face of the film itself, so it says nothing of nucleation on another material. Its values are calculated, and use a measurement only where they say so. The precursor and the process may never have been tried, and volatility wasn't calculated. * marks an adsorbed species, (g) a gas and (s) a solid. Formulas show which atoms are joined, and no multiple bonds.", "caveat": "In rev-vdW-DF2's tests of this slab with Cl, CO and an adatom, a finer k-mesh than the energies' moved an energy of adsorption by up to 0.02 eV (1.5%), a wider cell (where the site was the same) by 0.03 eV (1.7%), and more held layers by 0.04 eV (2.7%), where the percentages are of those energies' mean size.", "series": ["Thermal ALD on Pt(111) with HCHO, in which the metal's precursor changes", "Thermal ALD on Pt(111) from Pt(CH3)2(CO)2, in which the co-reactant changes", "Thermal ALD from Pt(CH3)2(CO)2 and HCHO, in which the film or its face changes"], "conditions": "Pt(CH3)2(CO)2 at 10 Pa for 2 s, then HCHO at 100 Pa for 10 s, each followed by 5 s in vacuum.", "method": {"slab": "The slab was cut from the crystal at rev-vdW-DF2's lattice (a = 3.954 Å), and is 6.8 Å thick, with its lowest 50% of atoms held.", "dft": "Plane-wave PAW DFT in our DFT code. Each adsorbed fragment and each step was calculated alone on a slab about 11 to 14 Å wide. Learned potentials proposed poses and paths, and rev-vdW-DF2 gave the structures and the adsorbates' harmonic vibrations. r²SCAN+rVV10, optB88-vdW and RPBE are single points on those. optB88-vdW is close kin to rev-vdW-DF2, so their agreement shows little. RPBE has no dispersion, and can leave a molecule unbound on those structures, which acts as a false barrier to its landing, so its kinetics means little for bulky precursors.", "network": "The steps were listed by rule: the loss of each ligand, the scissions of small fragments, chosen transfers of H and of ligands, and the ways to volatile products. A step outside that list may be faster. A metal complex or silane that any of our cycles doses is taken only in the pose in which it lands, even where a step makes it on the face. Some have a form that is lower by 0.2 to about 2 eV, so such a step can be far too slow. No step here joins C* to C2*, which can matter. ", "rates": "Harmonic transition-state theory, on the adsorbates' own modes less a saddle's lowest, with those under 50 cm⁻¹ raised to that, and ideal gases with their full entropy. There's no tunnelling, and equivalent paths count once. Diffusion and a molecule's landing in its adsorbed state are assumed to have no barrier. An atom joins or leaves a solid, with no barrier, as a bare adatom. On a flat face a lone one usually lies well above the solid, so the last ligand may leave more easily at a real step or island. A metal atom can also do so with one of the face's O, as at a kink, and in a further run with one halogen. Either can give etching, which may or may not be real. Where DFT's layers of a compound film's own elements, or of Al or Zn, gather into islands, atoms also pass straight between those and the solids, which can speed etching as well as growth, though a step's values are a lone adatom's. Other atoms first have to leave theirs.", "simulation": "Our own mean-field rate equations, with 15 sites a nm² and nothing fitted to measurements, ran from the clean face for up to 100 cycles. Residues can go on building up for thousands, so even a growth that isn't marked as still changing may later fall, or stop. By-products never return, one with a metal, Si or B but no C or H leaves no faster than its vapour pressure in that functional allows (where it isn't also a reactant, and the calculated solids and 100 Pa of O2 can make it up; RPBE's is often many powers of ten above the others', and can give false etching), and the face keeps its structure. In a cycle, residues stay on top and block the face, and a solid that their chemical potentials favour is only noted. The precursor was also run by itself, on the steps that all its cycles on this face share, and once more with its metal's carbides, nitrides, oxides and phosphides free to grow and one atomic layer of the film within reach. Any carbon of its own can also become graphite, with no barrier, in a third such run, and in no other. In those three its own O, and its N except on a nitride, are crowded as its other fragments are. No other solid has a surface of its own, so the model can miss the growth of an oxide that ends a real window. The cycles ended sooner only where they repeated exactly, or were very slow to integrate. Any others are marked as still changing if their deposit varied by over 5% plus 0.005 atoms a nm² in the last 30, unless they swing. A swing's mean can depend on the time steps. Bare foreign adatoms that are under 1e-20 a site name no solid, unless the face also holds islands of them, or bare carbon chains.", "crowding": "A fragment's binding weakens as in DFT's layers of it, or of one with the same two or more atoms other than H, and steeply beyond the densest, which a small cell can make too sharp for a large ligand. Any other, and NH3, is raised by the layer's spreading pressure times its van der Waals footprint, and if it's volatile by at most its binding. Any attraction in DFT's layers is left out, unless single atoms gather into islands. A gas with a calculated vapour pressure counts as volatile above 1e-4 Pa, a sharp switch that can itself start or stop the growth. Only this cycle's own layers lend their curves, so another cycle on this face may crowd the same fragment differently. A molecule that may lie on top of the layer takes almost no room, so one that evaporates slowly can pile up past a layer. A metal complex's saddle is raised as its reactants are, and any other by the mean of its two sides. There are no hydrogen bonds between unlike species, so NH3 and H2O are hindered too much. In 5678 of our rev-vdW-DF2 calculations of a fragment or a saddle in a layer of another, made after this rule was chosen, the mean rise was 0.52 eV, and 0.80 eV by this rule, whose mean error was 0.50 eV (77% of the rises' mean size). 40% of those layers were of O, CO, Cl or F, and 75% on pure metals. A full layer can jam, since a step's products need their whole size in it, which can give a false lack of growth. Growth can be very sensitive to those sizes: making one residue 7% smaller cut one cycle's a hundredfold, and giving fragments that differ only in H their own sizes, in place of one, moved some onsets by over 200 K, in several functionals alike. The model also assumes that H crowds only H, that bare metal atoms crowd only each other, that a co-reactant's own O, N, halogen, Si, B, Al or Zn species crowd only each other (but for O beside a halide or oxide precursor), and that all the rest crowd each other. In DFT's layers those groups do crowd each other. The assumption stands in for a real layer's defects and for reactions on top of it, so the groups' amounts can add up to more than a real face holds. One further run has a single group."}, "checks_against_measurements": ["This model missed our pass mark against published processes (70% of each outcome right, and temperatures within 50 K, better than guessing their median and 75% in order). So did an earlier version, whose cases guided its changes. It ran at its own doses, on flat faces, and is fitted to no case, but wasn't built blind to any. Growth counted, self-limited or not, at any temperature that the paper tried, unless one foreign solid stayed favoured. The figures are rev-vdW-DF2's. Its new cases are too few for a pass. Of 6 processes that grew the metal, it grew it in 3, but all of those are just old cases with one more dose. In 6 that grew an oxide or a nitride, it grew no metal, but nothing else either. For 7 precursors, its temperatures of decomposition were a mean 219 K from the published ones (42% of the absolute temperature; +162 K with its sign), or 120 K (23%; +40 K) if their carbon can become graphite, against 85 K for guessing their median. Many of the published ones are only upper bounds, and one is disputed. On the old cases, which are no test of the changes, it grew the metal in 19 of the 24 that did (RPBE in 4, and rev-vdW-DF2 in 2 if every adsorbate crowds every other), and wrongly in 3 of the 11 that didn't. It was off by 78 K (16%; +58 K) in 18 lowest reported temperatures of growth, against 47 K for guessing, and by 267 K (50%; +255 K) in 8 of decomposition, or 126 K (24%; +37 K) with graphite, against 86 K. Temperatures outside 50 to 650 °C count as those ends, and without graphite 9 of the 15 precursors didn't decompose below 650 °C. Most of the processes that grew the metal burn the ligands of Ru, Rh or Ir, and none confirms the model's growth from a chloride, or of a silicide or an aluminide.", "The model also missed our pass mark on published processes for Co, Cu, Ni, Pt, W and four nitrides, with no silicide or aluminide among them. They were listed beforehand, but the model was then changed after runs on closely related cycles, and a few weren't calculated. In rev-vdW-DF2 it grew the metal in 13 of 15 that did (7 if every adsorbate crowds every other, and 4 in RPBE), though two of those were only a Cu precursor's own decomposition. The count stayed at 13 until more of nitrogen's steps were added, which made it 14, but that came after these results had been seen, so the gain is no test. It grew the metal in just 2 of 12 more that had been set aside as poorer tests. It grew a conducting nitride in 2 of 10 that did, and only from 450 °C. Of 28 that gave an oxide, another nitride or nothing, it wrongly grew the conductor in 11 (4 with that crowding), and nothing in 14. With O₂ or O₃ as the only co-reactant, all 12 processes of Co, Cu, Ni and W really gave oxides, but it gave the metal in 7. It was off by a mean 122 K (23% of the absolute temperature; +89 K with its sign) in 11 lowest reported temperatures of growth, most of all on the nitrides, against 79 K for guessing their median. In 11 temperatures of decomposition, many only bounds and none on Cu or Ni, it was off by 264 K (51%; +264 K), or 135 K (26%; +84 K) with graphite, against 66 K. Those figures count as 650 °C the 2 that didn't grow below that, and the 7 that didn't decompose (1 with graphite).", "Against the tabulated enthalpies of 26 whole reactions of 12 precursors (halides, carbonyls and RuO₄), for each molecule of precursor, the mean absolute error was 1.57 eV (47% of the mean size) in rev-vdW-DF2, 1.59 (47%) in r²SCAN+rVV10, 1.94 (57%) in optB88-vdW and 1.76 (52%) in RPBE. Every one was too far uphill in every method, so the methods' spread doesn't show this error. VASP repeated three of them in all but RPBE, and was a further 0.05 to 0.36 eV uphill (2% to 13% of the error). In rev-vdW-DF2, 93 differences between them of over 0.3 eV (5.1 on average) were 15% off, and 95% had the right sign. So rev-vdW-DF2 missed our pass mark (0.5 eV and 15%). For 3 that burn two precursors' ligands, the mean absolute error was 5.53 eV (8.9% of the mean size) in rev-vdW-DF2, 4.46 (7.1%) in r²SCAN+rVV10, 5.67 (9.1%) in optB88-vdW and 4.88 (7.8%) in RPBE. So rev-vdW-DF2 missed our pass mark (the same).", "Against 15 barriers of small molecules on Ru, Rh, Ir and NiAl, derived from measurements (three are those of functionals that match molecular beams, one of them RPBE), the mean absolute error was 0.41 eV (46% of the mean size) in rev-vdW-DF2, 0.50 (55%) in r²SCAN+rVV10, 0.35 (39%) in optB88-vdW and 0.16 (18%) in RPBE. On average rev-vdW-DF2 put the 7 from the gas 0.56 eV (77%) too low, the 5 splittings on the surface 0.29 eV (31%) too low and the 3 recombinations 0.28 eV (22%) too high. In rev-vdW-DF2, 29 differences between them of over 0.2 eV (0.87 on average) were 58% off, and 86% had the right sign. So rev-vdW-DF2 missed our pass mark (0.2 eV and 25%, with differences under 50% off and 85% right in sign). RPBE met it. Trends between faces are barely tested. No measured case had a halogen, a precursor or a large ligand, or was on Mo or a silicide.", "Against 9 binding energies of H, O and small molecules on Ru, Rh and Ir, derived from measurements, the mean absolute error was 0.33 eV (29% of the mean size) in rev-vdW-DF2, 0.49 (43%) in r²SCAN+rVV10, 0.33 (29%) in optB88-vdW and 0.29 (25%) in RPBE. In rev-vdW-DF2, all of them were too strong. RPBE's error is mostly that of NH₃ and two alkanes, which it binds too weakly or not at all. In rev-vdW-DF2, 7 differences between them of over 0.2 eV (0.61 on average) were 25% off, and 100% had the right sign. So rev-vdW-DF2 missed our pass mark (0.2 eV and 25%, with differences under 50% off and 85% right in sign). Trends between faces are barely tested. No measured case had a halogen, a precursor or a large ligand, or was on Mo or a compound."], "this_network": {"fragments": 44, "steps": {"with a saddle": 69, "with no saddle on their lowest proposed path": 4, "with an estimated top": 1, "left out for want of a value": 1}, "layers": 10, "left_out": ["CH3OH* → CH3* + OH*"]}, "how_steps_are_given": "Each functional's list is the reaction energy and the barrier (electronic, in eV), and log10 of the rate constant per second at 200, 300 and 400 °C. All are for the bare face, and count from reactants that lie apart, so crowding changes them. A rate is the constant times each reactant's coverage, and a landing's is for one site at its dose's pressure. The bonds and the prefactor are rev-vdW-DF2's, and the prefactor goes with the electronic barrier at 300 °C. The lists of fastest steps rank only scissions, chosen transfers and desorption, and not additions or most other reverse steps, which may be faster.", "cycle": {"simulation": "rev-vdW-DF2's at 125 °C", "outcome": "unlimited growth, with solid C favoured", "its last cycle's balance for each Pt atom, to two figures, without traces but with side reactions, which an endless supply of gas can make huge": "Pt(CH3)2(CO)2(g) + 380 HCHO(g) → Pt(s) + 0.075 C2H4(g) + 0.62 C2H2(g) + 390 CO(g) + 390 H2(g) + 0.61 CH4(g)", "doubt": "For its gases to leave at 125 °C, the model's crowding has to weaken their binding: C2H2's by at least 1.2 eV. On a real face they may stay, or react in another way.", "route": "One closed route along that cycle's net flows, for one unit of Pt. Others run beside it, so its net reaction needn't be the balance. On balance this route takes up no HCHO.", "net": {"reaction": "Pt(CH3)2(CO)2(g) → Pt(s) + 1/3 C2H2(g) + 2 CO(g) + 4/3 CH4(g)", "electronic energy, and free energy at 200, 300 and 400 °C with each gas at 1 bar, in eV": {"rev-vdW-DF2": [0.72, -1.02, -1.35, -1.67], "r²SCAN+rVV10": [0.78, -0.97, -1.3, -1.62], "optB88-vdW": [0.67, -1.07, -1.4, -1.72], "RPBE": [0.82, -0.93, -1.26, -1.58]}, "agreement": "The functionals agree on the sign at 300 °C, where they differ by up to 0.14 eV, or 11% of its mean size.", "by_other_methods": {"about": "Enthalpy at 298 K, partly from measurement. The gases and the solid's free atoms are in each method, in Gaussians, with rev-vdW-DF2's vibrations. The atoms condense by their elements' measured enthalpies of sublimation (CRC Handbook, 2000), and a compound forms from its elements in rev-vdW-DF2. It has no spin–orbit coupling, whose lowering of a heavy atom would put deposition further downhill. No rate or simulation uses it. Against the tabulated enthalpies of 12 reductions of gaseous halides and oxides by H₂, the mean absolute error was 0.46 eV (20% of the mean size) in ωB97M-V, 0.55 (23%) in ωB97M(2) and 0.35 (15%) in CCSD(T). So ωB97M-V missed our pass mark (0.5 eV and 15%). On the 26 reactions by which the slabs' methods were checked, the mean absolute error was 0.72 eV (21% of the mean size) in ωB97M-V, 0.85 (25%) in ωB97M(2) and 0.32 (9.4%) in CCSD(T). On the 3 that burn ligands, the mean absolute error was 1.68 eV (2.7% of the mean size) in ωB97M-V, 1.68 (2.7%) in ωB97M(2) and 0.32 (2.1%) in CCSD(T) (on the 1 that gave a value). No scored case had Rh or Ir.", "enthalpy_at_25_°C_eV": {"CCSD(T)": -0.12, "ωB97M-V": -0.46, "ωB97M(2)": 0.04}}}, "doses": [{"dose": "Pt(CH3)2(CO)2", "sum": "Pt(CH3)2(CO)2(g) → Pt(s) + 1/3 C2H2(g) + 2 CO(g) + 4/3 CH4(g)", "steps": [{"step": "Pt(CH3)2(CO)2(g) → Pt(CH3)2(CO)2*", "rev-vdW-DF2": [-2.74, 0.0, 3.7, 3.6, 3.6], "r²SCAN+rVV10": [-3.23, 0.0, 3.7, 3.6, 3.6], "optB88-vdW": [-2.74, 0.0, 3.7, 3.6, 3.6], "RPBE": [-1.11, 0.0, 3.7, 3.6, 3.6]}, {"step": "Pt(CH3)2(CO)2* → Pt(CH3)2(CO)* + CO*", "rev-vdW-DF2": [-0.3, 0.1, 12.1, 12.3, 12.5], "r²SCAN+rVV10": [-0.38, 0.07, 12.5, 12.7, 12.7], "optB88-vdW": [-0.23, 0.11, 12.0, 12.2, 12.4], "RPBE": [-0.32, 0.09, 12.3, 12.5, 12.6], "bonds_at_the_saddle": "Pt–C 2.56 Å", "log10_prefactor": 13.2}, {"step": "Pt(CH3)2(CO)* → Pt(CH3)2* + CO*", "rev-vdW-DF2": [-0.24, 0.25, 9.9, 10.4, 10.7], "r²SCAN+rVV10": [-0.27, 0.19, 10.6, 11.0, 11.2], "optB88-vdW": [-0.21, 0.23, 10.1, 10.5, 10.9], "RPBE": [-0.26, 0.27, 9.7, 10.2, 10.6], "bonds_at_the_saddle": "Pt–C 2.80 Å", "log10_prefactor": 12.6}, {"step": "Pt(CH3)2* → Pt(CH3)* + CH3*", "note": "Its lowest proposed path had no saddle. Any further barrier is the height of a pose on that path over the lowest one.", "rev-vdW-DF2": [-0.04, 0.41, 8.5, 9.1, 9.6], "r²SCAN+rVV10": [-0.14, 0.34, 9.2, 9.8, 10.2], "optB88-vdW": [-0.01, 0.45, 8.0, 8.8, 9.3], "RPBE": [0.06, 0.61, 6.4, 7.4, 8.2], "log10_prefactor": 12.8}, {"step": "Pt(CH3)* → Pt* + CH3*", "note": "Its lowest proposed path had no saddle. Any further barrier is the height of a pose on that path over the lowest one.", "rev-vdW-DF2": [0.22, 5.6, 6.7, 7.5], "r²SCAN+rVV10": [0.2, 5.6, 6.8, 7.6], "optB88-vdW": [0.18, 5.6, 6.8, 7.5], "RPBE": [0.38, 0.86, 3.3, 4.8, 5.9], "log10_prefactor": 12.4}, {"step": "CO* → CO(g)", "times": "2", "rev-vdW-DF2": [1.92, 1.92, -3.7, -0.2, 2.2], "r²SCAN+rVV10": [2.15, 2.15, -6.1, -2.2, 0.5], "optB88-vdW": [1.82, 1.82, -2.6, 0.7, 2.9], "RPBE": [1.41, 1.41, 1.8, 4.3, 6.0], "log10_prefactor": 16.7}, {"step": "CH3* → CH2* + H*", "times": "2/3", "rev-vdW-DF2": [0.09, 0.7, 5.6, 6.7, 7.5], "r²SCAN+rVV10": [-0.02, 0.63, 6.4, 7.3, 8.0], "optB88-vdW": [0.22, 0.83, 4.2, 5.6, 6.5], "RPBE": [0.28, 0.88, 3.7, 5.2, 6.2], "bonds_at_the_saddle": "C–H 1.54 Å", "log10_prefactor": 12.9}, {"step": "CH2* → CH* + H*", "times": "2/3", "rev-vdW-DF2": [-0.62, 0.18, 12.1, 12.3, 12.4], "r²SCAN+rVV10": [-0.77, 0.08, 13.0, 13.1, 13.1], "optB88-vdW": [-0.5, 0.28, 11.0, 11.3, 11.6], "RPBE": [-0.52, 0.27, 11.2, 11.5, 11.7], "bonds_at_the_saddle": "C–H 1.35 Å", "log10_prefactor": 13.9}, {"step": "CH3* + H* → CH4*", "times": "4/3", "rev-vdW-DF2": [0.12, 0.78, 4.8, 6.3, 7.3], "r²SCAN+rVV10": [0.29, 0.86, 3.9, 5.6, 6.8], "optB88-vdW": [0.03, 0.81, 4.5, 6.1, 7.2], "RPBE": [-0.21, 0.77, 4.9, 6.4, 7.5], "bonds_at_the_saddle": "C–H 1.48 Å", "log10_prefactor": 13.2}, {"step": "CH4* → CH4(g)", "times": "4/3", "rev-vdW-DF2": [0.15, 0.15, 11.4, 11.5, 11.6], "r²SCAN+rVV10": [0.21, 0.21, 10.8, 11.0, 11.1], "optB88-vdW": [0.19, 0.19, 11.0, 11.1, 11.2], "RPBE": [-0.11, 0.0, 13.0, 13.1, 13.1], "log10_prefactor": 12.9}, {"step": "2 CH* → C2H2*", "times": "1/3", "note": "Its lowest proposed path had no saddle. Any further barrier is the height of a pose on that path over the lowest one.", "rev-vdW-DF2": [0.65, 1.58, -3.9, -0.9, 1.2], "r²SCAN+rVV10": [0.79, 1.68, -5.0, -1.8, 0.4], "optB88-vdW": [0.61, 1.58, -3.9, -0.9, 1.2], "RPBE": [0.66, 1.61, -4.2, -1.2, 0.9], "log10_prefactor": 13.0}, {"step": "C2H2* → C2H2(g)", "times": "1/3", "rev-vdW-DF2": [2.7, 2.7, -10.9, -6.0, -2.6], "r²SCAN+rVV10": [3.07, 3.07, -14.9, -9.3, -5.4], "optB88-vdW": [2.54, 2.54, -9.2, -4.6, -1.4], "RPBE": [1.91, 1.91, -2.5, 0.9, 3.3], "log10_prefactor": 17.7}, {"step": "Pt* → Pt(s)", "reaction_energy_eV": {"rev-vdW-DF2": -1.16, "r²SCAN+rVV10": -1.13, "optB88-vdW": -1.11, "RPBE": -1.03}}]}]}, "competing_reactions": {"fastest_steps_of_each_reactant_and_ligand": {"Pt(CH3)2(CO)2*": [{"step": "Pt(CH3)2(CO)2* → Pt(CH3)2(CO)* + CO*", "values": "as above"}, {"step": "Pt(CH3)2(CO)2* → Pt(CH3)(CO)2* + CH3*", "rev-vdW-DF2": [-0.27, 0.73, 5.4, 6.6, 7.5], "r²SCAN+rVV10": [-0.44, 0.62, 6.5, 7.6, 8.3], "optB88-vdW": [-0.19, 0.81, 4.5, 5.9, 6.9], "RPBE": [-0.17, 0.99, 2.6, 4.4, 5.6], "bonds_at_the_saddle": "Pt–C 2.30 Å", "log10_prefactor": 13.1}, {"step": "Pt(CH3)2(CO)2* + H* → Pt(CH3)(CO)2* + CH4*", "rev-vdW-DF2": [-0.14, 0.83, 4.7, 6.3, 7.4], "r²SCAN+rVV10": [-0.14, 0.89, 4.0, 5.7, 6.9], "optB88-vdW": [-0.16, 0.85, 4.4, 6.0, 7.2], "RPBE": [-0.38, 0.86, 4.4, 6.0, 7.1], "bonds_at_the_saddle": "Pt–C 2.30 Å, C–H 1.54 Å", "log10_prefactor": 13.6}, {"step": "Pt(CH3)2(CO)2* → Pt(CH3)2(CO)2(g)", "rev-vdW-DF2": [2.74, 2.74, -10.2, -5.3, -1.9], "r²SCAN+rVV10": [3.23, 3.23, -15.4, -9.6, -5.5], "optB88-vdW": [2.74, 2.74, -10.3, -5.3, -1.9], "RPBE": [1.11, 1.11, 7.2, 9.0, 10.3], "log10_prefactor": 18.8}], "HCHO*": [{"step": "HCHO* → HCO* + H*", "rev-vdW-DF2": [-0.7, 0.16, 12.1, 12.2, 12.3], "r²SCAN+rVV10": [-0.68, 0.19, 11.8, 12.0, 12.1], "optB88-vdW": [-0.68, 0.2, 11.7, 11.9, 12.1], "RPBE": [-0.94, 0.12, 12.5, 12.6, 12.6], "bonds_at_the_saddle": "C–H 1.22 Å", "log10_prefactor": 13.7}, {"step": "HCHO* → HCHO(g)", "rev-vdW-DF2": [0.72, 0.72, 10.7, 11.8, 12.5], "r²SCAN+rVV10": [1.04, 1.04, 7.2, 8.9, 10.1], "optB88-vdW": [0.66, 0.66, 11.2, 12.2, 12.9], "RPBE": [-0.12, 0.0, 13.0, 13.1, 13.1], "log10_prefactor": 18.1}, {"step": "HCHO* → CH2* + O*", "rev-vdW-DF2": [0.19, 1.49, -2.0, 0.7, 2.6], "r²SCAN+rVV10": [0.08, 1.54, -2.5, 0.3, 2.2], "optB88-vdW": [0.22, 1.49, -2.0, 0.7, 2.6], "RPBE": [0.25, 1.53, -2.4, 0.4, 2.3], "bonds_at_the_saddle": "C–O 2.24 Å", "log10_prefactor": 13.8}], "CH3*": [{"step": "CH3* → CH2* + H*", "values": "as above"}, {"step": "CH3* → CH3(g)", "rev-vdW-DF2": [2.28, 2.28, -7.2, -3.2, -0.5], "r²SCAN+rVV10": [2.24, 2.24, -6.8, -2.9, -0.2], "optB88-vdW": [2.25, 2.25, -6.9, -3.0, -0.3], "RPBE": [1.75, 1.75, -1.6, 1.4, 3.5], "log10_prefactor": 16.8}], "CO*": [{"step": "CO* → CO(g)", "values": "as above"}, {"step": "CO* → C* + O*", "rev-vdW-DF2": [1.74, 3.55, -25.0, -18.5, -13.9], "r²SCAN+rVV10": [1.47, 3.54, -24.9, -18.4, -13.8], "optB88-vdW": [1.81, 3.63, -25.8, -19.2, -14.5], "RPBE": [2.13, 3.86, -28.3, -21.2, -16.2], "bonds_at_the_saddle": "C–O 1.90 Å", "log10_prefactor": 12.7}]}, "the_precursor_alone": {"about": "One dose and purge of the precursor on the clean face at 400 °C, in rev-vdW-DF2's simulation.", "gases_given_off_less_taken_up_per_nm2": {"CO(g)": 50000, "H2(g)": 35000, "C2H2(g)": 20000, "CH4(g)": 10000, "CH3(g)": 37, "C2H4(g)": 13}, "left_on_each_nm2": {"C*": 3.7, "C2*": 0.81, "CHC*": 0.075}, "one_of_its_routes": "Pt(CH3)2(CO)2(g) → Pt(s) + 1/2 C2H2(g) + 2 CO(g) + 1/2 H2(g) + CH4(g)", "steps": [{"step": "Pt(CH3)2(CO)2(g) → Pt(CH3)2(CO)2*", "values": "as above"}, {"step": "Pt(CH3)2(CO)2* → Pt(CH3)2(CO)* + CO*", "values": "as above"}, {"step": "Pt(CH3)2(CO)* → Pt(CH3)2* + CO*", "values": "as above"}, {"step": "Pt(CH3)2* → Pt(CH3)* + CH3*", "values": "as above"}, {"step": "CO* → CO(g)", "times": "2", "values": "as above"}, {"step": "CH3* → CH2* + H*", "values": "as above"}, {"step": "CH2* → CH* + H*", "values": "as above"}, {"step": "Pt(CH3)* + H* → Pt* + CH4*", "note": "Its top is the highest of several saddles.", "rev-vdW-DF2": [0.35, 0.47, 7.8, 8.8, 9.5], "r²SCAN+rVV10": [0.49, 0.62, 6.2, 7.5, 8.4], "optB88-vdW": [0.21, 0.42, 8.3, 9.2, 9.9], "RPBE": [0.16, 0.35, 9.1, 9.8, 10.4], "bonds_at_the_saddle": "Pt–C 2.13 Å, C–H 1.56 Å", "log10_prefactor": 12.9}, {"step": "CH4* → CH4(g)", "values": "as above"}, {"step": "2 CH* → C2H2*", "times": "1/2", "values": "as above"}, {"step": "C2H2* → C2H2(g)", "times": "1/2", "values": "as above"}, {"step": "2 H* → H2*, with no saddle by assumption", "times": "1/2", "note": "Many starts of H2* fell apart as they relaxed on the learned potential PET-MAD, so the simulation lets it split and rejoin with no saddle, beside any path that has one. DFT didn't test that.", "reaction_energy_eV": {"rev-vdW-DF2": 0.86, "r²SCAN+rVV10": 1.13, "optB88-vdW": 0.69, "RPBE": 0.65}}, {"step": "H2* → H2(g)", "times": "1/2", "rev-vdW-DF2": [0.06, 0.06, 11.6, 11.6, 11.5], "r²SCAN+rVV10": [0.08, 0.08, 11.4, 11.4, 11.3], "optB88-vdW": [0.07, 0.07, 11.5, 11.5, 11.4], "RPBE": [-0.04, 0.0, 12.7, 12.4, 12.3], "log10_prefactor": 12.1}, {"step": "Pt* → Pt(s)", "values": "as above"}]}, "by_thermodynamics": {"about": "Each reactant's most favourable overall reaction by itself or with the film, whatever its rate, among the calculated solids and this network's gases, by rev-vdW-DF2's free energy at 300 °C.", "Pt(CH3)2(CO)2": {"reaction": "Pt(CH3)2(CO)2(g) → Pt(s) + 3/2 C(s) + CO2(g) + 3/2 CH4(g)", "electronic energy, and free energy at 200, 300 and 400 °C with each gas at 1 bar, in eV": {"rev-vdW-DF2": [-2.82, -3.36, -3.47, -3.57], "r²SCAN+rVV10": [-2.94, -3.48, -3.59, -3.69], "optB88-vdW": [-2.75, -3.29, -3.4, -3.5], "RPBE": [-2.19, -2.73, -2.84, -2.94]}, "agreement": "The functionals agree on the sign at 300 °C, where they differ by up to 0.75 eV, or 23% of its mean size."}, "HCHO": {"reaction": "HCHO(g) → 1/2 CO2(g) + 1/2 CH4(g)", "electronic energy, and free energy at 200, 300 and 400 °C with each gas at 1 bar, in eV": {"rev-vdW-DF2": [-1.35, -1.21, -1.19, -1.17], "r²SCAN+rVV10": [-1.45, -1.31, -1.29, -1.28], "optB88-vdW": [-1.33, -1.19, -1.17, -1.15], "RPBE": [-1.36, -1.22, -1.21, -1.19]}, "agreement": "The functionals agree on the sign at 300 °C, where they differ by up to 0.12 eV, or 10% of its mean size."}}, "decomposition_in_the_gas": {"method": "Single points in Gaussian bases in our DFT code, on PBE0-D3(BJ) structures, for the single steps that a search with the learned potential OrbMol-v2 found likeliest. Saddles have transition-state theory's rates, and bonds that break without one a ceiling, from rejoining at every collision. The rates are for 10 Pa of the vapour in 100 Pa of N2, and are forward ones alone, so less is lost where the products rejoin. Surfaces, chains and routes of several steps aren't counted, and can be far faster. Against 5 measured rates of silanes' and aluminium alkyls' eliminations at high pressure, the rates were off by a mean factor of 18.1 in ωB97M-V, 19.8 in PBE0-D3(BJ) and 86.0 in r²SCAN-D4. As free-energy barriers, in ωB97M-V, 8 differences between them of over 0.2 eV (0.68 on average) were 29% off, and 100% had the right sign. So ωB97M-V missed our pass mark (tenfold, with differences under 50% off and 85% right in sign). No transition metal's rate was checked, nor the slowing at low pressure. These rates aren't in the simulation.", "Pt(CH3)2(CO)2": {"fastest_at_400_°C": "Pt(CH3)2(CO)2 → Pt(CH3)2(CO) + CO", "log10 of a ceiling on the calculated channels' forward rate per second at 200, 300 and 400 °C": {"ωB97M-V": [2.3, 4.1, 5.1], "PBE0-D3(BJ)": [1.0, 3.3, 4.6], "r²SCAN-D4": [0.5, 3.0, 4.4], "ωB97M(2)": [1.6, 3.6, 4.8], "CCSD(T)": [2.5, 4.2, 5.2]}}, "HCHO": {"fastest_at_400_°C": "HCHO → CO + H2", "log10 of the calculated channels' forward rate per second at 200, 300 and 400 °C": {"ωB97M-V": [-27.2, -20.6, -16.0], "PBE0-D3(BJ)": [-26.6, -20.1, -15.5], "r²SCAN-D4": [-25.1, -18.9, -14.5], "ωB97M(2)": [-28.1, -21.3, -16.5], "CCSD(T)": [-27.1, -20.5, -15.9]}}}}, "simulated_growth": {"about": "Simulated every 25 °C. Growth is the metal's atoms a nm² in the last cycle, and counts from 0.15. It's unlimited, as in chemical vapour deposition, if it's over 30 or if a dose of the precursor by itself still deposits over a quarter as much after 200 to 1,900 s of it, on the shared steps, which lack any traps or routes that this cycle's add. That deposit may then still be changing, by tenfold or more. What one reactant deposits otherwise is named at about that share, and etching is a net loss of the metal. Such rates assume an endless supply of gas. Self-limited growth needn't be saturated, since the cycle may clear the residues that stop a reactant by itself. A window is where growth is self-limited, the metal's share of the deposit is within 9 at.% of the film's, the precursor doesn't go on depositing with its residues, and no foreign solid is named. One is named only if it's favoured at the end of every dose (in unlimited growth, of the precursor's), among the elements and the incomplete set of compounds, nearly all binary, that were calculated. The face also has to hold over one atom a nm² of each of its foreign elements, even if only in whole ligands, so a solid may be favoured within a window too. Of several, the one that gains most for each of its atoms is named, though another may be more stable. Wherever growth passed those tests as self-limited, up to five cycles were also run with the precursor's dose 100 times as long, and likewise with that of any co-reactant with Al or Zn. The precursor's part of a deposit is its metal, and that co-reactant's is all the rest. Unless that part was then under 4.5 atoms a nm², or under 7.5 times the usual growth, whole runs followed with the dose 10 and 100 times as long, and one that swings gives its mean. A rise from one length to the next is steep if each usual dose's length adds over 0.15 atoms a nm², and over a quarter of the usual growth. Growth doesn't count as self-limited where that part passes 45 atoms a nm² (80 for the precursor on a metal, with a co-reactant of Si or B, or with one of Al or Zn where the precursor alone deposits under 0.15) with or after a steep rise, even if it then levels off. Where the hundredfold dose gave under 45, but over 13.5 and over 22.5 times the usual growth, a dose 1,000 times as long was run too, which counts only if its own rise is steep. All those runs start from the clean face, which a longer dose can poison sooner, so a rise can be missed. The amounts are given up to 400 °C, and not for the further runs. All four functionals put every checked deposition from a halide, a carbonyl or RuO4 too far uphill, by about half of its enthalpy's mean size, so a lack of growth, or etching, may be false even where they agree.", "doubt": "The precursor's carbon has no sink in the model's main runs, so any that stays shuts the face, and limits the growth by assumption. A lack of deposition by the precursor alone, or a window's upper end, is therefore no sign that it's stable. In the other limit, if its carbon can also become graphite with no barrier, which may be too easy, the precursor alone first goes on depositing at 125 °C in rev-vdW-DF2. Only bare C atoms and chains become graphite, so any other fragments can jam the face, and delay that by over 100 K.", "rev-vdW-DF2": {"outcomes": {"50 to 100 °C": "no growth of Pt, with solid C favoured", "125 to 650 °C": "unlimited growth, with solid C favoured"}, "°C": [100, 150, 200, 250, 300, 350, 400], "Pt in a cycle": [0.097, 1.6, 38, 390, 2500], "Pt from the precursor alone, with no sink for its carbon": [0.071, 1.4, 34, 380, 2500], "Pt from the precursor alone, if its residues can form solids, and its carbon graphite, with no barrier": [0.071, 1.4, 38, 430, 3200, 17000, 66000], "still_changing_in_the_last_cycle": "50 °C", "earlier_cycles_that_did_grow_where_the_last_doesn't,_if_ten_or_more": {"50 °C": 44}, "C left in broken ligands by its first dose": [10, 11, 11, 11, 9.7], "at_100_°C_where_the_cycles_give_no_growth": {"left_on_each_nm2": {"CH2C*": 4.7, "CH3C*": 0.85, "CH*": 0.12, "H*": 0.075}, "most_limiting_step": "C2H2* → C2H2(g), in the dose and purge of Pt(CH3)2(CO)2. Its barrier on the bare face is 2.70 eV. Made ten times faster both ways, it raises the growth a few cycles later from 0.097 to 0.17, the most of 20 tried that pile up no residue. Over the last 20 of 200 more cycles the mean growth is 0.17 with that haste, and 0.097 without."}}, "r²SCAN+rVV10": {"outcomes": {"50 to 75 °C": "self-limited growth, with solid C favoured", "100 °C": "no growth of Pt, with solid C favoured", "125 to 650 °C": "unlimited growth, with solid C favoured"}, "°C": [100, 150, 200, 250, 300, 350, 400], "Pt in a cycle": [0.13, 1.6, 17, 140, 870, 2000], "Pt from the precursor alone, with no sink for its carbon": [0.077, 1.4, 6.0, 92, 670, 1900], "Pt from the precursor alone, if its residues can form solids, and its carbon graphite, with no barrier": [0.078, 1.5, 17, 190, 1600, 10000, 52000], "still_changing_in_the_last_cycle": "75 °C", "earlier_cycles_that_did_grow_where_the_last_doesn't,_if_ten_or_more": {"100 °C": 24}, "C left in broken ligands by its first dose": [7.0, 12, 11, 11, 12, 10, 9.3]}, "optB88-vdW": {"outcomes": {"50 to 125 °C": "no growth of Pt, with solid C favoured", "150 to 650 °C": "unlimited growth, with solid C favoured"}, "°C": [100, 150, 200, 250, 300, 350, 400], "Pt in a cycle": [0.079, 0.86, 95, 970, 5800, 22000], "Pt from the precursor alone, with no sink for its carbon": [0.12, 3.1, 85, 940, 5900, 22000], "Pt from the precursor alone, if its residues can form solids, and its carbon graphite, with no barrier": [0.12, 3.2, 92, 1000, 6800, 32000, 90000], "still_changing_in_the_last_cycle": "50 °C", "earlier_cycles_that_did_grow_where_the_last_doesn't,_if_ten_or_more": {"50 °C": 15, "75 °C": 17}, "C left in broken ligands by its first dose": [11, 11, 11, 11, 9.9, 6.0], "at_125_°C_where_the_cycles_give_no_growth": {"left_on_each_nm2": {"CH2C*": 5.4}, "most_limiting_step": "2 CH* → C2H2*, in the dose and purge of Pt(CH3)2(CO)2. Its barrier on the bare face is 1.58 eV. Made ten times faster both ways, it raises the growth a few cycles later from 0.14 to 0.51, the most of 15 tried that pile up no residue. Over the last 20 of 200 more cycles the mean growth is 0.51 with that haste, and 0.14 without."}}, "RPBE": {"outcomes": {"50 to 75 °C": "no growth of Pt, with solid C favoured", "100 to 650 °C": "unlimited growth, with solid C favoured"}, "°C": [100, 150, 200, 250, 300, 350, 400], "Pt in a cycle": [0.19, 0.98, 4.9, 67, 100, 380, 1100], "Pt from the precursor alone, with no sink for its carbon": [0.14, 0.5, 1.5, 34, 100, 380, 1100], "Pt from the precursor alone, if its residues can form solids, and its carbon graphite, with no barrier": [0.14, 1.8, 22, 180, 840, 4500, 22000], "still_changing_in_the_last_cycle": "150 to 175 °C", "C left in broken ligands by its first dose": [4.7, 4.4, 3.9, 6.0, 3.0, 3.1, 3.2], "at_75_°C_where_the_cycles_give_no_growth": {"left_on_each_nm2": {"CH*": 4.7}, "most_limiting_step": "2 CH* → C2H2*, in the dose and purge of Pt(CH3)2(CO)2. Its barrier on the bare face is 1.61 eV. Made ten times faster both ways, it raises the growth a few cycles later from 0.051 to 0.16, the most of 13 tried that pile up no residue. Over the last 20 of 200 more cycles the mean growth is 0.17 with that haste, and 0.051 without."}}, "rev-vdW-DF2, if every adsorbate crowds every other": {"50 °C": "no growth of Pt, with solid C favoured", "75 °C": "unlimited growth, with solid C favoured", "100 to 150 °C": "self-limited growth, with solid C favoured", "175 °C": "growth, with solid C favoured; the deposit rises steeply with a longer dose of Pt(CH3)2(CO)2, to several layers", "200 to 650 °C": "unlimited growth, with solid C favoured"}}, "one_simulated_cycle": {"about": "Cycle 100 of rev-vdW-DF2's simulation at 125 °C, on each nm². Only the largest amounts are given.", "doses": [{"dose": "Pt(CH3)2(CO)2", "gases_given_off_less_taken_up": {"CO(g)": 0.47, "Pt(CH3)2(CO)2(g)": -0.24, "H2(g)": 0.22, "C2H2(g)": 0.15, "CH4(g)": 0.14}, "left_after_its_purge": {"CH2C*": 5.2, "CH3C*": 0.17, "CCO*": 0.11, "CH*": 0.1}}, {"dose": "HCHO", "gases_given_off_less_taken_up": {"H2(g)": 91, "HCHO(g)": -91, "CO(g)": 91, "C2H4(g)": 0.018, "CH4(g)": 0.0051}, "left_after_its_purge": {"CH2C*": 5.3, "CCO*": 0.11, "CH3C*": 0.084, "CH*": 0.058}}]}, "simulated_window_up_to_400_°C": {"rev-vdW-DF2": "none", "r²SCAN+rVV10": "none", "optB88-vdW": "none", "RPBE": "none", "agreement": "No functional has one.", "rev-vdW-DF2, if every adsorbate crowds every other": "none", "rev-vdW-DF2, if the steps whose tops weren't found have no barrier": "none", "self-limited growth, without the window's other conditions": {"rev-vdW-DF2": "none", "r²SCAN+rVV10": "50 to 75 °C", "optB88-vdW": "none", "RPBE": "none"}}}